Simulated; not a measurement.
{"formula": "La2PdPt4Si3", "space_group": "P-4m2", "property": "orbital make-up of the electronic states", "method": {"name": "r²SCAN, with Löwdin's projections of the states", "program": "our DFT code", "known_error": "In our tests on 61 crystals, our DFT code and VASP agreed within 0.05 eV on a centre and 1 point on a share nine times in ten, but another choice of orbitals often changes a share by 10 to 60% of itself, and typically moves a centre by 0.1 eV, or by 0.3 for an early metal's d and 0.7 for a metal's p."}, "notes": ["Our DFT code projects the states on free atoms' orbitals, made orthogonal by Löwdin's method, and our own script averages over energy, so counts and shares are approximate.", "A shell's centre is the mean energy of the middle 80% of its filled states, over all its element's atoms, and its marks are the means around their 10% and 90% points. Its count includes its share of the bonds, so a formally empty shell has one too.", "Energies are from the Fermi level, and states are counted down to −12 eV, or −17 for La 5d and Si 3p. A shell may have gaps between its marks, so its centre is a mean and needn't be a level. Weight in a distant band can pull a mark far out, and the centre too.", "Densities of states are of both spins, and are converged to about 5%, except beside narrow peaks and in dips. Those at the Fermi level are averaged over about 0.1 eV, so beside a steep edge they take in its tail.", "The rest of the states lies in shells that aren't named, such as most elements' outer s, or in no orbital, as between the atoms. Most metals' empty p shells aren't projected on, so their neighbours' counts and shares take in part of that weight.", "The d shell of La is wide enough to take in part of the neighbours' states, so its weight in the filled states and at the Fermi level can be too high.", "The f shell of La is empty in the free atom, so its count is mixed in from other states, and its weight in the filled states and at the Fermi level depends much on the projection.", "These states are calculated without spin–orbit coupling, which would split Pt 5d."], "values": {"filled_shells": {"La 5d": {"electrons_per_atom": 2.1, "centre_eV": -3.0, "lower_mark_eV": -7.5, "upper_mark_eV": -0.3}, "La 4f": {"electrons_per_atom": 0.2, "centre_eV": -2.26, "lower_mark_eV": -5.2, "upper_mark_eV": -0.2}, "Pd 4d": {"electrons_per_atom": 9.3, "centre_eV": -2.89, "lower_mark_eV": -4.9, "upper_mark_eV": -1.0}, "Pt 5d": {"electrons_per_atom": 8.9, "centre_eV": -3.95, "lower_mark_eV": -5.8, "upper_mark_eV": -1.7}, "Si 3p": {"electrons_per_atom": 2.8, "centre_eV": -3.92, "lower_mark_eV": -6.4, "upper_mark_eV": -0.5}}, "states_at_the_fermi_level_per_eV_per_atom": 0.56, "mean_states_per_eV_per_atom_in_ranges_from_the_fermi_level": {"−1.5 to 0 eV": 0.58, "−0.3 to 0 eV": 0.66, "0 to 0.3 eV": 0.47, "0 to 1.5 eV": 0.45}, "shares_at_the_fermi_level_percent": {"Si 3p": 29, "Pt 5d": 25, "La 5d": 23, "Pd 4d": 8, "La 4f": 3, "the rest": 13}, "states_at_the_fermi_level_per_eV_per_atom_of_its_element": {"La 5d": 0.64, "La 4f": 0.084, "Pd 4d": 0.44, "Pt 5d": 0.35, "Si 3p": 0.54}}, "structure": {"cell": {"a": 4.272, "c": 10.264}, "sites": [["La", "2g", 0, 0.5, 0.2414], ["Pd", "1a", 0, 0, 0], ["Pt", "1c", 0.5, 0.5, 0.5], ["Pt", "1d", 0, 0, 0.5], ["Pt", "2g", 0, 0.5, 0.8519], ["Si", "1b", 0.5, 0.5, 0], ["Si", "2g", 0, 0.5, 0.6227]], "relaxed_in": "r²SCAN", "starting_structure": "a calculated one from the Alexandria database"}, "ground_state": {"method": "r²SCAN", "program": "our DFT code", "energy_above_hull_meV_per_atom": 80, "magnetic_order": "none"}, "notes_on_the_results": {"notes": ["Within 1.5 eV of the Fermi level the density of states, per eV and atom and averaged over about 0.1 eV, is highest (0.69) at −0.45 eV. Within 1.5 eV of the Fermi level it is lowest (0.36) at the upper end of that range."]}, "run_times": {"this_property": ["Our DFT code, r²SCAN single point with density of states (10 atoms, 256 k-points, 1,575-point k-mesh for the density of states): 53 s on 16 vCPUs (Intel Xeon)."]}}